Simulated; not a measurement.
{"formula": "C16H12N2NiO8S4", "space_group": "P-1", "property": "electric field gradients and quadrupole couplings", "method": {"name": "r²SCAN+rVV10", "program": "our DFT code", "known_error": "In our tests on 74 crystals, 83 quadrupole couplings of various elements lay typically 10% from the measured ones, and within 25% four times in five, though small ones can be far off."}, "notes": ["The gradients are for atoms at rest. Vzz is the tensor's principal value of largest size. A coupling is the size of eQVzz/h, for the isotope's tabulated quadrupole moment Q (Stone, IAEA, INDC(NDS)-0833, 2021). A site's number counts its element's sites in the structure's order.", "The gradient at Ni is less sure than the known error says. In our repeats of gradients over 0.3 × 10²¹ V/m² that passed our other checks, our DFT code's and VASP's sizes differed by over a quarter at 17 of 48 sites of Ni and 12 of 44 of Ir, against 4% of all others.", "Our tests had no ²H, and no ¹⁴N in a molecule. Where water or a CH₃, NH₃ or NH₄ group turns, a measured coupling is an average, and can be far smaller."], "caution": "Some of these results are doubtful; see the notes after them.", "values": {"sites": {"N": {"Vzz_1e21_V_per_m2": 2.12, "asymmetry": 0.16, "Vzz_axis": "at 89° to the line to its nearest atom, an H", "isotope": "14N", "quadrupole_coupling_size_MHz": 1.05, "highest_NQR_line_MHz": 0.827}, "H1": {"Vzz_1e21_V_per_m2": 2.79, "asymmetry": 0.03, "isotope": "2H", "quadrupole_coupling_size_MHz": 0.193, "highest_NQR_line_MHz": 0.146}, "H2": {"Vzz_1e21_V_per_m2": 2.78, "asymmetry": 0.07, "isotope": "2H", "quadrupole_coupling_size_MHz": 0.192, "highest_NQR_line_MHz": 0.147}, "H3": {"Vzz_1e21_V_per_m2": 2.55, "asymmetry": 0.13, "isotope": "2H", "quadrupole_coupling_size_MHz": 0.176, "highest_NQR_line_MHz": 0.138}, "H4": {"Vzz_1e21_V_per_m2": 2.75, "asymmetry": 0.06, "isotope": "2H", "quadrupole_coupling_size_MHz": 0.19, "highest_NQR_line_MHz": 0.145}, "H5": {"Vzz_1e21_V_per_m2": 2.65, "asymmetry": 0.09, "isotope": "2H", "quadrupole_coupling_size_MHz": 0.183, "highest_NQR_line_MHz": 0.142}, "H6": {"Vzz_1e21_V_per_m2": 2.82, "asymmetry": 0.05, "isotope": "2H", "quadrupole_coupling_size_MHz": 0.195, "highest_NQR_line_MHz": 0.148}, "Ni": {"Vzz_1e21_V_per_m2": -13.4, "asymmetry": 0.04, "isotope": "61Ni", "quadrupole_coupling_size_MHz": 52.5, "highest_NQR_line_MHz": 26.3}, "C1": {"Vzz_1e21_V_per_m2": 3.34, "asymmetry": 0.82}, "C2": {"Vzz_1e21_V_per_m2": 2.26, "asymmetry": 0.4}, "C3": {"Vzz_1e21_V_per_m2": 3.46, "asymmetry": 0.22}, "C4": {"Vzz_1e21_V_per_m2": 4.9, "asymmetry": 0.14}, "C5": {"Vzz_1e21_V_per_m2": -3.6, "asymmetry": 0.96}, "C6": {"Vzz_1e21_V_per_m2": 3.55, "asymmetry": 0.22}, "C7": {"Vzz_1e21_V_per_m2": 3.06, "asymmetry": 0.17}, "C8": {"Vzz_1e21_V_per_m2": -3.66, "asymmetry": 0.83}, "O1": {"Vzz_1e21_V_per_m2": 12.7, "asymmetry": 0.26, "isotope": "17O", "quadrupole_coupling_size_MHz": 7.87, "highest_NQR_line_MHz": 2.33}, "O2": {"Vzz_1e21_V_per_m2": -14.3, "asymmetry": 0.02, "isotope": "17O", "quadrupole_coupling_size_MHz": 8.84, "highest_NQR_line_MHz": 2.65}, "O3": {"Vzz_1e21_V_per_m2": -14.6, "asymmetry": 0.05, "isotope": "17O", "quadrupole_coupling_size_MHz": 9.02, "highest_NQR_line_MHz": 2.71}, "O4": {"Vzz_1e21_V_per_m2": -12.4, "asymmetry": 0.39, "isotope": "17O", "quadrupole_coupling_size_MHz": 7.68, "highest_NQR_line_MHz": 2.24}, "S1": {"Vzz_1e21_V_per_m2": 13.8, "asymmetry": 0.03, "isotope": "33S", "quadrupole_coupling_size_MHz": 23.1, "highest_NQR_line_MHz": 11.6}, "S2": {"Vzz_1e21_V_per_m2": 13.3, "asymmetry": 0.22, "isotope": "33S", "quadrupole_coupling_size_MHz": 22.3, "highest_NQR_line_MHz": 11.2}}}, "structure": {"cell": {"a": 6.959, "b": 7.359, "c": 9.917, "alpha": 77.44, "beta": 71.78, "gamma": 86.92}, "sites": [["N", "2i", 0.4444, 0.5951, 0.6846], ["H", "2i", 0.1197, 0.8956, 0.4821], ["H", "2i", 0.1911, 0.5271, 0.8641], ["H", "2i", 0.2945, 0.329, 0.0533], ["H", "2i", 0.3047, 0.3294, 0.4945], ["H", "2i", 0.4678, 0.4897, 0.2612], ["H", "2i", 0.4893, 0.8737, 0.3625], ["Ni", "1a", 0, 0, 0], ["C", "2i", 0.0939, 0.263, 0.2424], ["C", "2i", 0.1251, 0.7155, 0.6826], ["C", "2i", 0.1599, 0.7085, 0.2173], ["C", "2i", 0.2123, 0.8105, 0.5401], ["C", "2i", 0.247, 0.606, 0.7539], ["C", "2i", 0.3382, 0.7486, 0.0776], ["C", "2i", 0.4189, 0.7986, 0.4728], ["C", "2i", 0.4662, 0.3113, 0.4516], ["O", "2i", 0.1492, 0.3529, 0.1049], ["O", "2i", 0.1815, 0.5949, 0.3219], ["O", "2i", 0.2056, 0.1705, 0.302], ["O", "2i", 0.4947, 0.6595, 0.0779], ["S", "2i", 0.0599, 0.1729, 0.7848], ["S", "2i", 0.3096, 0.9119, 0.935]], "relaxed_in": "r²SCAN+rVV10", "starting_structure": "a measured one from the Crystallography Open Database"}, "ground_state": {"method": "r²SCAN+rVV10", "program": "our DFT code", "energy_above_hull_meV_per_atom": 208, "magnetic_order": "none"}, "notes_on_the_results": {"notes": ["By Löwdin's projections, N's p orbital along the axis of Vzz holds 1.19 electrons, and the two across it 1.36 each on average. These counts move charge from anions to cations, so they compare only between sites with like neighbours, and to about 0.03 electron. In our tests an imbalance of under 0.2 electron followed the gradient poorly.", "Where the asymmetry is near 1, Vzz's sign and axis say little.", "The remaining notes are on the crystal's structure and ground state.", "In our tests on crystals of molecules, so narrow a gap in r²SCAN+rVV10 was typically 40 to 50% narrower than HSE06's."]}, "run_times": {"this_property": ["Our DFT code, r²SCAN+rVV10 single point with electric field gradients (43 atoms, 100 k-points): 32 s on 16 vCPUs (Intel Xeon).", "Our DFT code, r²SCAN+rVV10 single point (43 atoms, 100 k-points): 39 s on 16 vCPUs (AMD EPYC).", "Together these used 19 vCPU-minutes."]}}